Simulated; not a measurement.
{"formula": "RbKTe2", "space_group": "P-62m", "property": "effective masses", "method": {"name": "r²SCAN+rVV10 without spin–orbit coupling or phonons, as the bare bands' conductivity masses, averaged over each edge's carriers at 300 K", "program": "The DFT code and BoltzTraP2 26.3.1", "known_error": "In our tests against HSE06 with spin–orbit coupling, r²SCAN's mean masses were 8% off for the electrons of 12 semiconductors and 13% off for the holes of nine, which were mostly too light."}, "notes": ["A carrier's mass is the harmonic mean over directions.", "The distance to the next band is the least at one k-point, among the states within 0.1 eV of the edge.", "Spin–orbit coupling on its heavy atoms can change the masses markedly.", "Spin–orbit coupling splits a degenerate valence top, and can make the holes' density-of-states mass lighter.", "The remaining notes are on the crystal's structure and ground state.", "Without spin–orbit coupling, a narrow gap in r²SCAN+rVV10 of a compound of Sb, Te, Hg or Tl can be too wide as well as too narrow.", "With spin–orbit coupling a gap in r²SCAN+rVV10 is usually too narrow, so it needn't be nearer the real one than the gap without."], "structure": {"cell": {"a": 9.664, "c": 6.582}, "sites": [["Rb", "3f", 0.3484, 0, 0], ["K", "3g", 0.6805, 0, 0.5], ["Te", "2e", 0, 0, 0.2136], ["Te", "4h", "1/3", "2/3", 0.2877]], "relaxed_in": "r²SCAN+rVV10", "starting_structure": "a calculated one, made by putting other elements into a structure from the Materials Project or the Crystallography Open Database and relaxing it with the learned potential PET-OMat"}, "values": {"electron_mass_mₑ": 0.3, "electron_masses_by_direction_mₑ": {"in the ab plane": 15, "along c": 0.1}, "electron_density_of_states_mass_mₑ": 2.5, "effective_density_of_conduction_states_at_300_K_per_cm3": 1e+20, "conduction_bottom_at": "A", "distance_to_the_next_conduction_band_eV": 0.0, "hole_mass_mₑ": 1.4, "hole_masses_by_direction_mₑ": {"in the ab plane": 2.5, "along c": 0.71}, "hole_density_of_states_mass_mₑ": 2.4, "effective_density_of_valence_states_at_300_K_per_cm3": 9.5e+19, "valence_top_at": "Γ", "distance_to_the_next_valence_band_eV": 0.0}, "ground_state": {"method": "r²SCAN+rVV10", "program": "dft", "energy_above_hull_meV_per_atom": 28, "magnetic_order": "none"}, "notes_on_the_results": {"notes": ["Two bands meet at the valence top, to within 5 meV."]}, "run_times": {"this_property": ["r²SCAN+rVV10 single point with band energies, 6 runs (12 atoms, 80 k-points): from 10 s (bands at 20 k-points) to 39 s (bands at 320 k-points) on 16 vCPUs, summing to 2.6 min.", "BoltzTraP2, band interpolation and Boltzmann transport (12 atoms, 9 bands, 546 irreducible k-points): 21 s on 4 vCPUs (AMD EPYC).", "Together these used 42 vCPU-minutes."]}}